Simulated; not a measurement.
{"formula": "Pd3Pt2Zn", "space_group": "Cmmm", "property": "optical response and colour of a metal", "method": {"name": "r²SCAN", "program": "dft", "known_error": "In our tests on 21 metals, its reflectance near 633 nm missed the measured one by 4 percentage points in the median, but by 19 to 28 in copper, TiN and AuAl₂, and in an earlier test by 38 in VN."}, "notes": ["The spectrum is that of independent particles, without local fields or spin–orbit coupling. The free electrons' damping isn't calculated, but taken as 0.1 eV. The transitions between bands are smeared by 0.1 eV, and their lifetimes, which would smooth peaks and dips, are left out.", "A reflectance is a flat surface's at normal incidence, and the colour is that of its mirror reflection in daylight. They and ε are means over polarisations. The film is free-standing and has that mean ε, and the sunlight is AM1.5G. The sphere is far smaller than the wavelength, and a value for a range is a mean over photon energy.", "The lowest plasmon is taken as the first energy at which ε₁ rises through zero with an ε₂ under 2, or under 5 if that zero is sharp."], "structure": {"cell": {"a": 3.826, "b": 11.716, "c": 3.946}, "sites": [["Pd", "2a", 0, 0, 0], ["Pd", "4j", 0, 0.163, 0.5], ["Pt", "4i", 0, 0.3343, 0], ["Zn", "2c", 0.5, 0, 0.5]], "relaxed_in": "r²SCAN", "starting_structure": "a guess, made by putting other elements into another crystal's structure, and relaxing or resizing it with learned potentials"}, "values": {"unscreened_plasma_energy_of_free_electrons_eV": 5.51, "least_unscreened_plasma_energy_over_polarisations_eV": 4.77, "polarisation_of_plasmon_and_onset": "along a", "lowest_plasmon_eV": null, "interband_onset_eV": null, "reflectance_percent": {"450 nm": 65, "550 nm": 69, "633 nm": 73, "650 nm": 74}, "permittivity_at_633_nm": {"ε1": -17, "ε2": 19}, "interband_ε2": {"0.5 eV": 120, "0.75 eV": 83, "1 eV": 53, "1.25 eV": 40, "1.5 eV": 31, "2 eV": 18, "3 eV": 10, "5 eV": 4.6}, "plasmonic_quality_−ε1/ε2_at_633_nm": 0.88, "colour_CIELAB": {"L*": 87, "a*": 1, "b*": 4, "C*": 4}, "sunlight_absorbed_by_an_opaque_piece_percent": 26, "daylight_through_a_10_nm_film_percent": 22, "width_of_hyperbolic_range_eV": 0.0, "absorption_of_a_small_sphere_in_water_um2_per_um3": {"400 to 700 nm": 15, "700 to 1350 nm": 2.8}, "mean_interband_ε2_from_800_to_2500_nm": 61}, "ground_state": {"method": "r²SCAN", "program": "dft", "energy_above_hull_meV_per_atom": 5, "magnetic_order": "none"}, "notes_on_the_results": {"notes": ["The free electrons' plasma energy is 5.51 eV (6.5 along a, 4.8 along b and 5.1 along c). The plasmon is given for light polarised along a, where the crystal conducts best. That polarisation's ε₁ first rises through zero at 7.20 eV, but with an ε₂ of 3.1 that is too damped to count as a plasmon. With such a loss a zero counts only if its width is under a fifth of its energy, and this one's width is 5.45 eV. That polarisation has no plasmon up to 24 eV.", "For light polarised along a, the ε₂ of the transitions between bands is already over 1 at 0.3 eV, the lowest energy that is looked at, so no onset is given.", "At 633 nm, depending on the polarisation, it reflects 76% along a, 70% along b and 73% along c, a contrast of 6 points.", "The absorption of a small sphere of it in water has no strong, clear peak between 0.5 and 5 eV, but rises to 101 μm² per μm³ by 5 eV. The sphere's plasmon needs ε₁ near −3.5 and a small ε₂.", "From 7.14 eV to 7.52 eV, ε₁ is negative for one polarisation and positive for another, and that is the widest of several such stretches. But to count as hyperbolic it has to be larger in size than ε₂ in both, and no such range is 0.05 eV wide. Within that stretch it comes nearest at 7.37 eV, where ε is 0.16 + 3.1i along a, 0.15 + 3.4i along b and −0.18 + 3.3i along c."]}, "run_times": {"this_property": ["r²SCAN single point with independent-particle optics (6 atoms, 672 k-points, 336-point k-mesh for the optics, 106 bands, k·p interpolation between the k-points): 89 s on 4 vCPUs (AMD EPYC)."]}}